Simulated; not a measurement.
{"formula": "CrIrSbO6", "space_group": "P4_2nm", "property": "band gap and magnetic moments under pressure", "method": {"name": "r²SCAN+U (U = 1 eV on Cr), from cells of slightly less and more volume with the shape and atoms relaxed, at 0 K", "program": "The DFT code (and the DFT code for the ground state's spin–orbit coupling)", "known_error": "In our tests of r²SCAN on nine mostly stiff crystals without moments, the gap's dE/d ln V was on average 1.0 eV from the measured one and its dE/dP 7 meV per GPa, though a soft crystal's error per GPa can be many times that, and those tests say nothing of a magnet's slopes."}, "notes": ["The slopes leave out spin–orbit coupling, which can change them.", "The remaining notes are on the crystal's structure and ground state.", "The magnetic orders were compared without spin–orbit coupling, which is strong on Ir, and can change which is lowest.", "r²SCAN+U can choose the wrong magnetic order, or give one to a crystal that really has none."], "caution": "Some of these results are doubtful; see the notes after them.", "structure": {"cell": {"a": 4.565, "c": 9.314}, "sites": [["Cr", "2a", 0, 0, 0], ["Ir", "2a", 0, 0, 0.3341], ["Sb", "2a", 0, 0, 0.6671], ["O", "4c", 0.1926, 0.1926, 0.1642], ["O", "4c", 0.1951, 0.1951, 0.5014], ["O", "4c", 0.1948, 0.1948, 0.8353]], "relaxed_in": "r²SCAN+U (U = 1 eV on Cr)", "starting_structure": "a calculated one from the Alexandria database"}, "values": {"gap_slope_with_pressure_meV_per_GPa": -0.1, "gap_slope_with_log_volume_eV": 0.02, "least_direct_gap_slope_with_log_volume_eV": 0.31, "log_moment_slope_with_log_volume": 0.43, "hydrostatic_bulk_modulus_GPa": 238}, "ground_state": {"method": "r²SCAN+U", "program": "The DFT code, and the DFT code for spin–orbit coupling, in r²SCAN's locally collinear form", "energy_above_hull_meV_per_atom": 35, "band_gap_eV": 0.33, "band_gap_with_spin_orbit_eV": 0.41, "magnetic_order": "ferrimagnetic"}, "notes_on_the_results": {"notes": ["With 1% less and more volume (steps of 0.01 in ln V), and the shape and atoms relaxed, in the same magnetic order, the pressure changes by +2.44 and −2.32 GPa, which is a bulk modulus of 238 GPa. Each 1% of volume changes a by 0.39% and c by 0.22%.", "The r²SCAN+U gap changes by 0 meV when squeezed and by 0 meV when stretched, so dE/d ln V is 0.02 eV and dE/dP is −0.1 meV per GPa.", "The least direct gap changes by −4 meV when squeezed and by +3 meV when stretched, so its dE/d ln V is 0.31 eV and its dE/dP is −1.3 meV per GPa.", "The integral of the spin density's size, which is 0.43 μB per atom, changes by −0.43% when squeezed and by +0.43% when stretched, so d ln m/d ln V is 0.43. The net moment doesn't change.", "A slope of under 1 eV in the volume is within the method's error, so even its sign is unsure.", "The remaining notes are on the crystal's structure and ground state.", "The crystal has moments on Ir, which has no U, and in our tests on such compounds the gap in r²SCAN+U was typically a third of HSE06's.", "That build's U acts on slightly different orbitals, and its runs started from the ground state's moments, but not from its filling of the orbitals. The two runs' gaps are 0.41 eV with the coupling and 0.34 eV without it. The gap with the coupling is given as it stands, so its difference from the ground state's own gap includes the change of PAW data.", "With spin–orbit coupling, Ir's spin density can point many ways within each atom, and r²SCAN has no unique form for that. The run with it takes the locally collinear form, which follows the spin's direction at each point. The gap and Ir's spin can depend strongly on that choice, and on the code. The projected form, which is the DFT code's default and takes only the spin along one axis, tends to give narrower gaps, and the multicollinear form wider ones. None is known to be the most accurate."]}, "run_times": {"this_property": ["r²SCAN+U relaxation in a fixed cell, 5 runs (18 atoms, 192 k-points, spin-polarised): from 10 s (1 step) to 37 s (5 steps) on 16 vCPUs, summing to 2.2 min.", "r²SCAN+U single point with band energies, 3 runs (18 atoms, 192 k-points, bands at 33 k-points, spin-polarised): 10 to 18 s each on 16 vCPUs, summing to 38 s.", "Together these used 46 vCPU-minutes."]}}